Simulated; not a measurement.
{"formula": "CaTi4(AsO4)6", "space_group": "R-3", "property": "lattice thermal conductivity", "of": {"temperature_K": 600}, "method": {"name": "the phonons' Boltzmann equation with three-phonon, four-phonon and isotope scattering, and wave-like tunnelling between branches, on forces from r²SCAN", "program": "The DFT code, phono3py 4.13 and FourPhonon 1.3, with our own scripts for the force constants", "known_error": "In our tests near 300 K, some in PBEsol, crystals that were too anharmonic for this method or had imaginary modes came out at 0.3 to 4 times the measured value."}, "notes": ["The crystal is taken as perfectly ordered, and any mixing of its elements on one kind of site, as in a solid solution, would usually lower the conductivity, and greatly if their masses differ widely.", "An element's sites are numbered in the order in which the structure lists them.", "Wavevectors q are in the reciprocal axes of the conventional cell.", "The remaining notes are on the crystal's structure and ground state.", "In a wide-gap oxide of Ti, V, Nb, Ta, Mo or W, the gap in r²SCAN is typically 0 to 15% below the measured edge of absorption, by our tests."], "caution": "Some of these results are doubtful; see the notes after them.", "structure": {"cell": {"a": 8.62, "c": 22.641}, "sites": [["Ca", "3a", 0, 0, 0], ["Ti", "6c", 0, 0, 0.1452], ["Ti", "6c", 0, 0, 0.3578], ["As", "18f", 0.0049, 0.2836, 0.7474], ["O", "18f", -0.0027, 0.185, 0.8125], ["O", "18f", 0.0214, 0.1827, 0.0841], ["O", "18f", 0.0854, 0.2163, 0.4025], ["O", "18f", 0.09, 0.2122, 0.6943]], "relaxed_in": "r²SCAN", "starting_structure": "a guess, made by putting other elements into another crystal's structure, and relaxing or resizing it with learned potentials"}, "values": {"conductivity_W_per_m_K": null}, "ground_state": {"method": "r²SCAN", "program": "dft", "energy_above_hull_meV_per_atom": 0, "magnetic_order": "none"}, "notes_on_the_results": {"notes": ["The conductivity isn't settled, since at 600 K the calculated widths of its phonons are on average 9.4% of their frequencies, and we trust this perturbation theory only up to 8%. Without four-phonon scattering, whose calculated rates are unsure once they are so high, the mean width would be 6.0%. The fitted force constants give no imaginary phonon.", "The solution itself came to 1.39 W/(m K), as a mean over directions. That and the figures below may be far off, and count as no values. In our tests, crystals that were too anharmonic mostly came out at 0.4 to 0.9 times their measured conductivities, but CuI at 4 times. The force constants were fitted to the forces in 48 randomly displaced supercells, with Born charges found by perturbation theory with r²SCAN.", "By direction, the solution came to 1.38 W/(m K) in the plane of a and b, and 1.41 along c.", "The heat capacity is 2.68 MJ/(m³ K). In displacements as large as classical thermal motion's, the cubic forces are 21% of the harmonic ones. The strongest bonds set that figure, which says little of a loosely held atom. Over all the modes, most of which carry little heat, the phonons' widths are on average 9.4% of their frequencies, and would be 6.0% without four-phonon scattering. Four-phonon collisions make 31% of the scattering of those that carry the heat.", "Half of the heat is carried by phonons below 63 cm⁻¹, and nine tenths below 327, in a spectrum that reaches 1025 and whose widest gap runs from 549 to 781. Half is carried by free paths of over 1.4 nm, in modes that hold 1.0% of the heat capacity. Half is carried by phonons that are faster than 2.3 km/s, and half by those that live longer than 0.73 ps. These medians follow whichever modes still carry the heat, so more scattering can raise them.", "By frequency, in steps of 50 cm⁻¹ from zero, the shares of the heat are 45, 15, 11, 9, 5, 4, 2, 2 and 2%, with 5% above 450. By branch, counted from the lowest at each wavevector, the first 6 carry 14, 16, 21, 2, 2 and 1%, and the other 99 together 44%.", "These are the 8 modes with the largest shares of the heat on this mesh of 225 wavevectors, each with its number of equivalent wavevectors, its frequency, speed and lifetime, and their joint share: branch 3 at q = (1/5, 0, 0), ×6, 46 cm⁻¹, 4.8 km/s, 3.4 ps, 9.1%; branch 3 at q = (0, 0, 1/3), ×2, 31 cm⁻¹, 6.1 km/s, 10 ps, 7.2%; branch 1 at q = (1/5, 0, 0), ×6, 31 cm⁻¹, 3.3 km/s, 3.8 ps, 4.9%; branch 2 at q = (0, 1/5, 1/3), ×6, 33 cm⁻¹, 2.9 km/s, 5.4 ps, 4.3%; branch 1 at q = (1/5, 0, 1/3), ×6, 33 cm⁻¹, 3.0 km/s, 4.5 ps, 3.9%; branch 2 at q = (1/5, 0, 0), ×6, 32 cm⁻¹, 3.2 km/s, 2.9 ps, 3.4%; branch 2 at q = (1/5, 0, 1/3), ×6, 35 cm⁻¹, 3.1 km/s, 2.8 ps, 2.5%; branch 1 at q = (0, 0, 1/3), ×2, 17 cm⁻¹, 3.3 km/s, 12 ps, 2.5%. The modes nearest Γ also stand for the longer waves that the mesh misses, so their shares, and those of the lowest frequencies, depend on the mesh. The four-phonon rates are sampled at random, so the lifetime and share of a mode that is scattered mostly that way can be far off.", "It would be 20% higher without four-phonon scattering, the same with one isotope of each element, and the same by relaxation times. Tunnelling between modes gives 71% of it, or 0.98 W/(m K), which is left out of the shares of the heat above. Our own correction for the longest sound waves, which phono3py's mesh samples poorly, gives 4% of the conductivity. In grains of 100 nm, whose walls scatter every phonon, it is 1.36 W/(m K), or 98% as much. That includes 0.98 W/(m K) of tunnelling, which was calculated again with the walls' scattering added to the modes' widths. Of the heat in those grains, tunnelling aside, half is carried below 78 cm⁻¹ and nine tenths below 348, and the lowest three branches carry 45%. Tunnelling isn't calculated again for the mean values without four-phonon scattering and with one isotope of each element, but is held at 0.98 W/(m K).", "By the fitted force constants, the lowest optical mode at Γ is 67 cm⁻¹, with 75% of its kinetic energy on O (34% on O4 and 23% on O3) and 25% on As; and the lowest mode of the waves that double the cell, at q = (0, 1/2, 1), is 39 cm⁻¹, with 60% of its kinetic energy on O (28% on O4 and 16% on O1), 20% on As and 14% on Ca. Under 40 cm⁻¹ the fit can be off by tens of cm⁻¹, and can hide a weak instability. A mode can be low because its atoms are heavy, so these shares needn't show which atom is held most loosely.", "At 600 K its phonons are strongly damped. Heat then also shifts their frequencies, which is left out, and can change the value by a third or more.", "A separate calculation of its harmonic spectrum, by frozen waves, found no imaginary mode at its own wavevectors."]}, "run_times": {"this_property": ["Drawing of randomly displaced supercells: 2 s on 4 vCPUs (AMD EPYC).", "r²SCAN single point, 52 runs: from 8 s (105 atoms, 4 k-points) to 91 s (175 atoms, 4 k-points) on 16 vCPUs, summing to 27 min.", "r²SCAN DFPT permittivity and Born charges with their ground state (35 atoms, 25 k-points, further k-points of its own for the field's response): 36 s on 16 vCPUs (Intel Xeon).", "phono3py and FourPhonon, phonon Boltzmann transport with three-phonon scattering and randomly sampled four-phonon processes, after a fit of force constants to given forces (35 atoms, 225 three-phonon q-points): 12 min on 16 vCPUs (AMD EPYC).", "Together these used 11 vCPU-hours."]}}